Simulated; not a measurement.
{"material": "TiPdGe on Ge(110)", "family": "metallic compounds on silicon and germanium", "design": {"semiconductor": "Ge", "face": "(110)", "contact": "TiPdGe"}, "name": "TiPdGe on Ge(110)", "semiconductor": "Ge", "semiconductor_face": "(110)", "contact": "TiPdGe", "contact_structure": "relaxed from COD 8102974", "contact_space_group": "P-62m", "spin": "none, so any magnetic order is left out", "terminating_element": null, "segregated_element": null, "method": "Periodic cells of alternating semiconductor and contact, each with two interfaces and its own orientation of the contact, which takes the strain. The learned potential PET-MAD chose each cell's endings and arrangement. Our DFT code then relaxed all but the semiconductor's middle in r²SCAN (PAW, 480 eV). A barrier joins r²SCAN's Fermi level to the bulk's HSE06 band edges through the electrostatic potential in that middle, with spin–orbit coupling in the valence edge. It and the interface energy are means of the cell's two interfaces. The interface energy is against the bulk semiconductor and the strained contact, whose strain energy is the learned potential's, at the chemical potentials given, which are in the middle of any range that is left free, and against the pure element for any added atoms. That with no reservoir has each cell at the potentials that favour it least, of those that the two crystals allow. A relaxation has settled once its forces are under 0.12 eV/Å and the next step promises under 0.03 eV, or once they are under 0.35 eV/Å and two steps have gained under 0.03 eV.", "check_against_measurements": {"summary": "This method failed its comparison with measurements on such contacts. Against published barriers of 12 compound contacts on Si and Ge, half of them sputtered nitrides and most with one reading, it was 0.30 eV off (root mean square). The difference between two contacts was 0.36 eV off, which is worse than the 0.26 eV of predicting none, and had the right sign in only 7 of 18 pairs that differ by 0.2 eV or more. Three of the nitrides, including the worst miss, had an amorphous layer at the interface, which the calculation lacks, but it fails without them too. SiGe and interface energies are unchecked. So these values are this method's, and aren't known to be a real contact's.", "properties": {}}, "known_limit": "In the comparison with measurements, six of the seven contacts on Ge whose electron barriers were calculated under 0.35 eV measure 0.49 to 0.60 eV. So a low calculated electron barrier on Ge, or a high one for holes, is probably not a real contact's.", "notes": ["with one cell, the barrier is that of the arrangement found, and another search could give a different one", "every interface is clean and at 0 K; the search lets the outer 3 to 4 Å of each crystal mix, which for a reactive metal can take up most or all of the contact, as that may be only 11 Å thick", "the search is short and can miss the lowest arrangement, and the barriers have no image lowering or band bending", "the k-mesh is shifted to leave out the zone's centre, so states at a band's very edge aren't sampled; a negative barrier means that the Fermi level lies in the band, and its size is rough", "VASP supplied the band edges' small steps from the k-mesh to the true extrema, and the spin–orbit shift"], "electron_barrier_eV": 0.51, "hole_barrier_eV": 0.14, "hse06_band_gap_eV": 0.65, "interface_energy_J_per_m2": 0.94, "interface_energy_with_no_reservoir_J_per_m2": 1.61, "values_are": "means over the cells", "cells_without_a_result": 0, "barrier_standard_error_eV": 0.14, "barrier_standard_error_is": "from the 0.14 eV by which such a contact's cells usually scatter", "chemical_potentials_against_the_elements_eV": {"Ge": 0.0, "Ti": -1.07, "Pd": -1.07}, "cells": [{"contact_face": "(0001)", "contact_strains_percent": [6.5, -5.4], "area_angstrom2": 113.9, "formula": "Ge160Pd27Ti36", "electron_barrier_eV": 0.51, "hole_barrier_eV": 0.14, "interface_energy_J_per_m2": 0.94, "rough_electron_barriers_at_the_semiconductors_upper_and_lower_faces_from_the_field_in_its_middle_eV": [0.62, 0.4], "k_mesh": [4, 2, 1], "largest_force_eV_per_angstrom": 0.096, "relaxation_settled": true, "thickest_mixed_layer_angstrom": 0.9, "contact_atoms": 93, "contact_atoms_over_3.6_angstrom_from_the_semiconductors": 64, "structure_from_the_learned_potential": {"lattice_angstrom": [[4.013, 5.676, 0.0], [-12.04, 11.351, 0.0], [2.712, -0.219, 39.208]], "species": ["Pd", "Ge", "Ge", "Pd", "Pd", "Pd", "Ge", "Ge", "Pd", "Pd", "Ge", "Pd", "Ge", "Pd", "Pd", "Ti", "Ti", "Ti", "Ti", "Ti", "Ti", "Ti", "Ge", "Ti", "Ti", "Ge", "Ge", "Ge", "Ge", "Ge", "Ge", "Ge", "Ge", "Ge", "Ge", "Ge", "Ti", "Ge", "Ge", "Ge", "Ge", "Ge", "Ge", "Ge", "Ge", "Ge", "Ge", "Ge", "Ge", "Ge", "Ge", "Ge", "Ge", "Ge", "Ge", "Ge", "Ge", "Ge", "Ge", "Ge", "Ge", "Ge", "Ge", "Ge", "Ge", "Ge", "Ge", "Ge", "Ge", "Ge", "Ge", "Ge", "Ge", "Ge", "Ge", "Ge", "Ge", "Ge", "Ge", "Ge", "Ge", "Ge", "Ge", "Ge", "Ge", "Ge", "Ge", "Ge", "Ge", "Ge", "Ge", "Ge", "Ge", "Ge", "Ge", "Ge", "Ge", "Ge", "Ge", "Ge", "Ge", "Ge", "Ge", "Ge", "Ge", "Ge", "Ge", "Ge", "Ge", "Ge", "Ge", "Ge", "Ge", "Ge", "Ge", "Ge", "Ge", "Ge", "Ge", "Ge", "Ge", "Ge", "Ge", "Ge", "Ge", "Ge", "Ge", "Ge", "Ge", "Ge", "Ge", "Ge", "Ge", "Ge", "Ge", "Ge", "Ge", "Ge", "Ge", "Ge", "Ge", "Ge", "Ge", "Ge", "Ge", "Ge", "Ge", "Ge", "Ge", "Ge", "Ge", "Ge", "Ge", "Ge", "Ge", "Ge", "Ge", "Ge", "Ge", "Ge", "Ge", "Ti", "Ti", "Ti", "Ti", "Ti", "Ti", "Ti", "Ti", "Pd", "Pd", "Pd", "Ge", "Pd", "Ge", "Pd", "Pd", "Ge", "Ge", "Pd", "Pd", "Ge", "Ge", "Pd", "Ti", "Ti", "Ti", "Ti", "Ti", "Ti", "Ti", "Ti", "Ti", "Ge", "Ge", "Ge", "Ge", "Ge", "Ge", "Ge", "Ge", "Ge", "Pd", "Pd", "Pd", "Pd", "Pd", "Pd", "Pd", "Pd", "Pd", "Ti", "Ti", "Ti", "Ti", "Ti", "Ti", "Ti", "Ti", "Ti", "Ge", "Ge", "Ge"], "cartesian_positions_angstrom": [[-3.051, 10.723, -16.131], [-4.606, 4.626, -16.032], [-6.835, 13.975, -15.981], [-6.68, 7.871, -16.025], [-9.821, 10.563, -15.936], [-9.319, 13.521, -16.031], [-7.379, 10.222, -15.981], [-1.566, 2.666, -15.959], [-0.478, 4.991, -15.945], [-2.831, 6.426, -15.947], [1.963, 4.506, -15.887], [-0.22, 0.609, -15.852], [-4.169, 8.45, -15.906], [-5.483, 11.963, -15.881], [-0.125, 7.903, -15.724], [-5.094, 6.516, -14.216], [1.47, 6.466, -14.205], [-8.805, 8.526, -14.162], [-2.611, 4.227, -14.161], [0.465, 3.066, -14.129], [-8.084, 15.344, -14.118], [-5.525, 9.808, -14.137], [-10.259, 12.16, -14.115], [-7.604, 12.156, -14.089], [-2.126, 9.378, -14.059], [-3.675, 11.798, -13.859], [-1.468, 6.681, -13.81], [-0.344, 0.573, -12.868], [-0.131, 4.956, -12.512], [-7.569, 10.157, -12.424], [-9.404, 13.826, -12.339], [-6.665, 13.94, -12.284], [-1.96, 2.623, -12.279], [-4.252, 4.704, -12.274], [-6.032, 8.091, -12.248], [-4.033, 9.831, -12.013], [-10.068, 10.804, -11.958], [-1.902, 8.45, -11.794], [-6.134, 12.767, -10.138], [0.049, 5.7, -10.127], [-11.948, 11.344, -10.172], [-9.871, 12.82, -10.08], [-4.068, 11.381, -10.089], [2.087, 7.16, -10.076], [-7.988, 11.14, -10.063], [-4.072, 5.704, -10.048], [-6.077, 7.122, -10.001], [-1.99, 7.04, -9.857], [0.029, 4.267, -8.089], [-6.058, 14.14, -8.065], [-7.978, 15.665, -8.067], [-4.052, 9.979, -8.051], [-4.012, 4.265, -8.045], [-9.97, 14.227, -8.035], [-1.988, 2.854, -8.037], [-6.037, 8.531, -8.003], [-8.066, 9.87, -7.985], [-2.031, 8.566, -7.968], [-6.02, 12.77, -6.02], [-2.007, 7.095, -6.02], [-6.02, 7.095, -6.02], [-10.033, 12.77, -6.02], [2.007, 7.095, -6.02], [-8.027, 11.351, -6.02], [-4.013, 5.676, -6.02], [-4.013, 11.351, -6.02], [0.0, 0.0, -6.02], [0.0, 5.676, -6.02], [-8.027, 9.932, -4.013], [-4.013, 4.257, -4.013], [-4.013, 9.932, -4.013], [-8.027, 15.608, -4.013], [0.0, 4.257, -4.013], [-6.02, 14.189, -4.013], [-2.007, 8.514, -4.013], [-6.02, 8.514, -4.013], [-10.033, 14.189, -4.013], [-2.007, 2.838, -4.013], [-6.02, 12.77, -2.007], [-2.007, 7.095, -2.007], [-6.02, 7.095, -2.007], [-10.033, 12.77, -2.007], [2.007, 7.095, -2.007], [-8.027, 11.351, -2.007], [-4.013, 5.676, -2.007], [-4.013, 11.351, -2.007], [-12.04, 11.351, -2.007], [0.0, 5.676, -2.007], [-8.027, 9.932, 0.0], [-4.013, 4.257, 0.0], [-4.013, 9.932, 0.0], [-8.027, 15.608, 0.0], [0.0, 4.257, 0.0], [-6.02, 14.189, 0.0], [-2.007, 8.514, 0.0], [-6.02, 8.514, 0.0], [-10.033, 14.189, 0.0], [-2.007, 2.838, 0.0], [-6.02, 12.77, 2.007], [-2.007, 7.095, 2.007], [-6.02, 7.095, 2.007], [-10.033, 12.77, 2.007], [2.007, 7.095, 2.007], [-8.027, 11.351, 2.007], [-4.013, 5.676, 2.007], [-4.013, 11.351, 2.007], [0.0, 0.0, 2.007], [0.0, 5.676, 2.007], [-8.027, 9.932, 4.013], [-4.013, 4.257, 4.013], [-4.013, 9.932, 4.013], [-8.027, 15.608, 4.013], [0.0, 4.257, 4.013], [-6.02, 14.189, 4.013], [-2.007, 8.514, 4.013], [-6.02, 8.514, 4.013], [-10.033, 14.189, 4.013], [-2.007, 2.838, 4.013], [-6.02, 12.77, 6.02], [-2.007, 7.095, 6.02], [-6.02, 7.095, 6.02], [-10.033, 12.77, 6.02], [2.007, 7.095, 6.02], [-8.027, 11.351, 6.02], [-4.013, 5.676, 6.02], [-4.013, 11.351, 6.02], [0.0, 0.0, 6.02], [0.0, 5.676, 6.02], [-8.047, 15.522, 7.971], [-2.016, 8.574, 7.976], [-6.031, 8.534, 8.005], [-6.034, 14.17, 8.01], [-4.028, 9.951, 8.012], [-8.057, 9.928, 8.015], [1.968, 2.804, 8.061], [-1.948, 2.846, 8.068], [-3.986, 4.263, 8.08], [0.022, 4.319, 8.128], [-2.026, 7.183, 9.961], [-6.058, 12.702, 9.967], [-6.012, 7.12, 9.992], [-7.975, 16.797, 10.019], [-4.005, 11.359, 10.014], [-8.078, 11.306, 10.042], [2.173, 7.035, 10.047], [-10.13, 12.702, 10.058], [-4.022, 5.686, 10.119], [0.029, 5.844, 10.147], [-5.913, 8.48, 12.029], [-7.979, 9.854, 12.032], [-4.144, 10.195, 12.139], [-2.059, 8.267, 12.154], [1.291, 2.448, 12.185], [-6.111, 13.63, 12.213], [-7.646, 15.695, 12.241], [-1.348, 2.275, 12.303], [-4.188, 4.818, 12.491], [-0.245, 6.077, 12.652], [1.987, 5.797, 13.697], [-7.842, 11.867, 13.703], [-5.363, 6.719, 13.779], [0.58, 8.458, 13.948], [0.025, 3.851, 13.986], [-8.923, 14.275, 14.011], [-11.532, 11.945, 14.038], [-2.422, 6.316, 14.048], [-9.549, 9.632, 14.044], [-5.106, 11.957, 14.088], [-2.504, 9.816, 14.082], [-1.364, 1.9, 15.717], [-0.088, 6.144, 15.73], [-9.476, 11.802, 15.778], [-8.176, 8.196, 15.721], [-3.935, 7.672, 15.736], [-1.938, 4.32, 15.722], [-7.057, 10.463, 15.699], [-4.375, 4.841, 15.782], [-4.644, 10.004, 15.76], [-1.422, 8.182, 15.8], [-2.826, 11.842, 15.813], [-6.696, 13.318, 15.882], [1.153, 2.434, 15.896], [-7.359, 15.683, 15.894], [2.248, 4.699, 15.938], [-9.428, 9.559, 17.69], [-2.762, 9.574, 17.644], [-0.089, 3.895, 17.682], [-8.85, 14.211, 17.73], [-6.238, 8.692, 17.627], [0.573, 8.664, 17.606], [-4.964, 11.986, 17.638], [-2.221, 6.271, 17.62], [0.347, 0.58, 17.718], [-7.763, 11.83, 17.682], [-5.076, 6.351, 17.625], [1.566, 6.288, 17.712], [-7.357, 15.658, 19.566], [-4.676, 10.002, 19.498], [-2.002, 4.362, 19.531], [-8.172, 8.14, 19.537], [-1.432, 8.171, 19.475], [1.209, 2.457, 19.55], [2.256, 4.741, 19.562], [-7.101, 10.414, 19.59], [-4.423, 4.777, 19.424], [-6.636, 13.313, 19.533], [-3.904, 7.68, 19.475], [-1.266, 2.021, 19.546], [-2.866, 11.763, 19.465], [-0.168, 6.098, 19.557], [-9.556, 11.747, 19.554], [-9.451, 9.548, 21.42], [-2.719, 9.576, 21.347], [-0.053, 3.906, 21.368], [-8.866, 14.281, 21.44], [-6.162, 8.6, 21.372], [0.491, 8.625, 21.36], [-4.947, 11.918, 21.375], [-2.278, 6.371, 21.375], [0.367, 0.579, 21.43], [-7.821, 11.906, 21.429], [-5.129, 6.286, 21.29], [1.64, 6.312, 21.413]]}, "structure_relaxed_in_r2scan": {"lattice_angstrom": [[4.013, 5.676, 0.0], [-12.04, 11.351, 0.0], [2.703, -0.222, 39.12]], "species": ["Pd", "Ge", "Ge", "Pd", "Pd", "Pd", "Ge", "Ge", "Pd", "Pd", "Ge", "Pd", "Ge", "Pd", "Pd", "Ti", "Ti", "Ti", "Ti", "Ti", "Ti", "Ti", "Ge", "Ti", "Ti", "Ge", "Ge", "Ge", "Ge", "Ge", "Ge", "Ge", "Ge", "Ge", "Ge", "Ge", "Ti", "Ge", "Ge", "Ge", "Ge", "Ge", "Ge", "Ge", "Ge", "Ge", "Ge", "Ge", "Ge", "Ge", "Ge", "Ge", "Ge", "Ge", "Ge", "Ge", "Ge", "Ge", "Ge", "Ge", "Ge", "Ge", "Ge", "Ge", "Ge", "Ge", "Ge", "Ge", "Ge", "Ge", "Ge", "Ge", "Ge", "Ge", "Ge", "Ge", "Ge", "Ge", "Ge", "Ge", "Ge", "Ge", "Ge", "Ge", "Ge", "Ge", "Ge", "Ge", "Ge", "Ge", "Ge", "Ge", "Ge", "Ge", "Ge", "Ge", "Ge", "Ge", "Ge", "Ge", "Ge", "Ge", "Ge", "Ge", "Ge", "Ge", "Ge", "Ge", "Ge", "Ge", "Ge", "Ge", "Ge", "Ge", "Ge", "Ge", "Ge", "Ge", "Ge", "Ge", "Ge", "Ge", "Ge", "Ge", "Ge", "Ge", "Ge", "Ge", "Ge", "Ge", "Ge", "Ge", "Ge", "Ge", "Ge", "Ge", "Ge", "Ge", "Ge", "Ge", "Ge", "Ge", "Ge", "Ge", "Ge", "Ge", "Ge", "Ge", "Ge", "Ge", "Ge", "Ge", "Ge", "Ge", "Ge", "Ge", "Ge", "Ge", "Ge", "Ge", "Ge", "Ti", "Ti", "Ti", "Ti", "Ti", "Ti", "Ti", "Ti", "Pd", "Pd", "Pd", "Ge", "Pd", "Ge", "Pd", "Pd", "Ge", "Ge", "Pd", "Pd", "Ge", "Ge", "Pd", "Ti", "Ti", "Ti", "Ti", "Ti", "Ti", "Ti", "Ti", "Ti", "Ge", "Ge", "Ge", "Ge", "Ge", "Ge", "Ge", "Ge", "Ge", "Pd", "Pd", "Pd", "Pd", "Pd", "Pd", "Pd", "Pd", "Pd", "Ti", "Ti", "Ti", "Ti", "Ti", "Ti", "Ti", "Ti", "Ti", "Ge", "Ge", "Ge"], "cartesian_positions_angstrom": [[-3.047, 10.707, -16.085], [-4.601, 4.594, -16.042], [-6.835, 13.968, -15.934], [-6.66, 7.87, -15.943], [-9.798, 10.566, -15.885], [-9.328, 13.514, -16.0], [-7.363, 10.211, -15.952], [-1.524, 2.677, -15.957], [-0.46, 4.994, -15.891], [-2.816, 6.415, -15.885], [1.965, 4.496, -15.864], [-0.192, 0.624, -15.836], [-4.158, 8.44, -15.868], [-5.447, 11.994, -15.813], [-0.062, 7.904, -15.748], [-4.99, 6.421, -14.219], [1.492, 6.471, -14.21], [-8.83, 8.588, -14.111], [-2.584, 4.209, -14.145], [0.441, 3.048, -14.079], [-8.125, 15.35, -14.128], [-5.532, 9.817, -14.086], [-10.253, 12.18, -14.094], [-7.588, 12.087, -14.067], [-2.097, 9.362, -14.069], [-3.614, 11.858, -13.819], [-1.407, 6.718, -13.79], [-0.378, 0.523, -12.825], [-0.109, 5.027, -12.524], [-7.59, 10.172, -12.33], [-9.35, 13.798, -12.32], [-6.637, 13.917, -12.281], [-1.942, 2.568, -12.283], [-4.24, 4.699, -12.252], [-6.173, 7.968, -12.359], [-4.029, 9.874, -12.03], [-10.126, 10.845, -11.942], [-1.896, 8.466, -11.783], [-6.123, 12.78, -10.112], [0.045, 5.691, -10.114], [-11.958, 11.343, -10.13], [-9.87, 12.828, -10.057], [-4.066, 11.363, -10.063], [2.081, 7.154, -10.053], [-7.981, 11.18, -10.014], [-4.084, 5.698, -10.032], [-6.084, 7.126, -10.037], [-1.999, 7.036, -9.859], [0.011, 4.273, -8.078], [-6.059, 14.153, -8.047], [-7.993, 15.663, -8.045], [-4.061, 9.958, -8.031], [-4.019, 4.264, -8.03], [-9.993, 14.231, -8.019], [-2.0, 2.852, -8.027], [-6.046, 8.515, -8.012], [-8.061, 9.872, -7.972], [-2.036, 8.56, -7.968], [-6.02, 12.77, -6.02], [-2.007, 7.095, -6.02], [-6.02, 7.095, -6.02], [-10.033, 12.77, -6.02], [2.007, 7.095, -6.02], [-8.027, 11.351, -6.02], [-4.013, 5.676, -6.02], [-4.013, 11.351, -6.02], [0.0, 0.0, -6.02], [0.0, 5.676, -6.02], [-8.027, 9.932, -4.013], [-4.013, 4.257, -4.013], [-4.013, 9.932, -4.013], [-8.027, 15.608, -4.013], [0.0, 4.257, -4.013], [-6.02, 14.189, -4.013], [-2.007, 8.514, -4.013], [-6.02, 8.514, -4.013], [-10.033, 14.189, -4.013], [-2.007, 2.838, -4.013], [-6.02, 12.77, -2.007], [-2.007, 7.095, -2.007], [-6.02, 7.095, -2.007], [-10.033, 12.77, -2.007], [2.007, 7.095, -2.007], [-8.027, 11.351, -2.007], [-4.013, 5.676, -2.007], [-4.013, 11.351, -2.007], [-12.04, 11.351, -2.007], [0.0, 5.676, -2.007], [-8.027, 9.932, 0.0], [-4.013, 4.257, 0.0], [-4.013, 9.932, 0.0], [-8.027, 15.608, 0.0], [0.0, 4.257, 0.0], [-6.02, 14.189, 0.0], [-2.007, 8.514, 0.0], [-6.02, 8.514, 0.0], [-10.033, 14.189, 0.0], [-2.007, 2.838, 0.0], [-6.02, 12.77, 2.007], [-2.007, 7.095, 2.007], [-6.02, 7.095, 2.007], [-10.033, 12.77, 2.007], [2.007, 7.095, 2.007], [-8.027, 11.351, 2.007], [-4.013, 5.676, 2.007], [-4.013, 11.351, 2.007], [0.0, 0.0, 2.007], [0.0, 5.676, 2.007], [-8.027, 9.932, 4.013], [-4.013, 4.257, 4.013], [-4.013, 9.932, 4.013], [-8.027, 15.608, 4.013], [0.0, 4.257, 4.013], [-6.02, 14.189, 4.013], [-2.007, 8.514, 4.013], [-6.02, 8.514, 4.013], [-10.033, 14.189, 4.013], [-2.007, 2.838, 4.013], [-6.02, 12.77, 6.02], [-2.007, 7.095, 6.02], [-6.02, 7.095, 6.02], [-10.033, 12.77, 6.02], [2.007, 7.095, 6.02], [-8.027, 11.351, 6.02], [-4.013, 5.676, 6.02], [-4.013, 11.351, 6.02], [0.0, 0.0, 6.02], [0.0, 5.676, 6.02], [-8.046, 15.516, 7.959], [-2.028, 8.592, 7.957], [-6.033, 8.535, 8.0], [-6.035, 14.163, 8.01], [-4.038, 9.963, 8.002], [-8.062, 9.922, 8.01], [1.968, 2.798, 8.054], [-1.947, 2.853, 8.047], [-3.986, 4.262, 8.061], [0.026, 4.317, 8.11], [-2.052, 7.208, 9.935], [-6.076, 12.709, 9.989], [-6.013, 7.126, 9.985], [-7.988, 16.793, 9.998], [-4.011, 11.372, 9.997], [-8.079, 11.29, 10.048], [2.18, 7.058, 10.026], [-10.138, 12.697, 10.056], [-4.027, 5.679, 10.087], [0.018, 5.902, 10.075], [-5.888, 8.453, 12.039], [-7.933, 9.867, 12.062], [-4.118, 10.165, 12.106], [-1.992, 8.254, 12.162], [1.289, 2.404, 12.21], [-6.188, 13.623, 12.264], [-7.729, 15.675, 12.224], [-1.316, 2.333, 12.259], [-4.162, 4.826, 12.455], [-0.316, 5.9, 12.538], [1.861, 5.914, 13.677], [-7.765, 11.861, 13.72], [-5.3, 6.663, 13.752], [0.597, 8.472, 13.949], [-0.006, 3.81, 14.028], [-8.931, 14.223, 14.029], [-11.629, 11.894, 14.089], [-2.406, 6.357, 14.042], [-9.528, 9.634, 14.05], [-5.038, 11.952, 14.102], [-2.549, 9.799, 14.095], [-1.33, 1.925, 15.773], [-0.104, 6.137, 15.731], [-9.483, 11.784, 15.746], [-8.171, 8.19, 15.731], [-3.897, 7.678, 15.766], [-1.964, 4.331, 15.716], [-7.048, 10.441, 15.709], [-4.383, 4.83, 15.749], [-4.647, 9.996, 15.772], [-1.398, 8.184, 15.804], [-2.813, 11.844, 15.804], [-6.685, 13.309, 15.854], [1.182, 2.424, 15.902], [-7.365, 15.657, 15.894], [2.258, 4.723, 15.829], [-9.41, 9.575, 17.651], [-2.726, 9.613, 17.627], [-0.074, 3.913, 17.641], [-8.855, 14.226, 17.702], [-6.201, 8.628, 17.606], [0.555, 8.65, 17.606], [-4.981, 11.971, 17.624], [-2.267, 6.28, 17.624], [0.335, 0.563, 17.703], [-7.775, 11.854, 17.63], [-5.056, 6.29, 17.614], [1.558, 6.25, 17.661], [-7.33, 15.655, 19.53], [-4.65, 10.016, 19.466], [-1.969, 4.361, 19.489], [-8.173, 8.142, 19.489], [-1.447, 8.19, 19.469], [1.192, 2.462, 19.507], [2.282, 4.742, 19.518], [-7.077, 10.416, 19.499], [-4.386, 4.785, 19.469], [-6.642, 13.306, 19.513], [-3.917, 7.686, 19.465], [-1.286, 2.005, 19.509], [-2.837, 11.79, 19.468], [-0.152, 6.141, 19.525], [-9.539, 11.776, 19.506], [-9.419, 9.563, 21.376], [-2.71, 9.608, 21.336], [-0.027, 3.928, 21.308], [-8.848, 14.258, 21.384], [-6.184, 8.607, 21.323], [0.501, 8.588, 21.324], [-4.969, 11.918, 21.339], [-2.292, 6.353, 21.335], [0.36, 0.562, 21.372], [-7.814, 11.862, 21.373], [-5.121, 6.319, 21.296], [1.642, 6.275, 21.38]]}}], "notes_on_the_results": {"notes": ["the search could add or remove atoms at the chemical potentials given, as if from a reservoir, and the interface energy includes what that gained; had the two crystals been their only source, with pure elements left over, the same cells would give 1.61 J/m², or less if those elements reacted in turn"]}, "run_times": ["structure search with the learned potential PET-MAD (223 atoms): 883 s on 16 vCPUs (AMD EPYC).", "r²SCAN relaxation in our DFT code (223 atoms): 385 s on 60 vCPUs (Intel Xeon).", "r²SCAN single point in our DFT code (223 atoms): 485 s on 60 vCPUs (AMD EPYC)."]}